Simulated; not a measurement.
{"formula": "Sr2Pt3AuBi4", "space_group": "P-4m2", "property": "Bader charges", "method": {"name": "r²SCAN+rVV10, with Bader's analysis of the density", "program": "our DFT code", "known_error": "In our tests on over 100 crystals, our DFT code's and VASP's mean charges of an element differed by 0.01 e in the median, and by about 0.3 e at most, in perchlorates, where our DFT code's match a calculation with all the electrons."}, "notes": ["Sites are numbered by element in the order of the structure's list, and are given only where an element's atoms differ by 0.05 e or more.", "A Bader charge is not an oxidation state: in a salt it's usually smaller, and in an alloy it also counts how the atoms share the space.", "Our own script averages the atoms' charges, and gives any maximum of the density on a bond between two like atoms of a non-metal or metalloid to those atoms.", "Electrons between the atoms, as in an electride, count as an atom's unless the density has a maximum there.", "The values leave out spin–orbit coupling."], "structure": {"cell": {"a": 4.859, "c": 10.925}, "sites": [["Sr", "2g", 0, 0.5, 0.2351], ["Pt", "1a", 0, 0, 0], ["Pt", "2g", 0, 0.5, 0.6236], ["Au", "1b", 0.5, 0.5, 0], ["Bi", "1c", 0.5, 0.5, 0.5], ["Bi", "1d", 0, 0, 0.5], ["Bi", "2g", 0, 0.5, 0.8687]], "relaxed_in": "r²SCAN+rVV10", "starting_structure": "a calculated one from the Alexandria database"}, "values": {"mean_charges_e": {"Sr": 1.46, "Pt": -1.09, "Au": -0.71, "Bi": 0.27}, "charges_of_unlike_sites_e": {"Pt1": -0.96, "Pt2": -1.15, "Bi1": 0.32, "Bi2": 0.32, "Bi3": 0.21}, "mean_basin_volumes_Å3": {"Sr": 20.6, "Pt": 28.1, "Au": 26.1, "Bi": 26.6}}, "ground_state": {"method": "r²SCAN+rVV10", "program": "our DFT code", "energy_above_hull_meV_per_atom": 64, "magnetic_order": "none"}, "run_times": {"this_property": ["Our DFT code, r²SCAN+rVV10 single point with Bader charges (10 atoms, 384 k-points): 44 s on 4 vCPUs (AMD EPYC)."]}}